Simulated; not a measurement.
{"formula": "Li4FeRuO6", "space_group": "C2", "property": "orbital make-up of the electronic states", "method": {"name": "r²SCAN+U (U = 2.5 eV on Fe), with Löwdin's projections of the states", "program": "our DFT code", "known_error": "In our tests on eleven compounds of Cr to Ni, VASP's U, which acts on other orbitals than our DFT code's, gave the d states 1 to 9 points more of the valence edge, in one made the lowest empty state another band's, and moved the d states' centre up by up to 0.4 eV and the anion's p down by up to 0.6 in the five where those were compared, while another choice of orbitals often changes a share by 10 to 60% of itself."}, "notes": ["Our DFT code projects the states on free atoms' orbitals, made orthogonal by Löwdin's method, and our own script averages over energy, so counts and shares are approximate.", "A shell's centre is the mean energy of the middle 80% of its filled states, over all its element's atoms, and its marks are the means around their 10% and 90% points. Its count includes its share of the bonds, so a formally empty shell has one too.", "What a shell has below the lowest energy that is counted, as in the 2s bands of N, O and F, is left out, so its count can be short.", "Energies are from the valence-band top, and states are counted down to −12 eV. A shell may have gaps between its marks, so its centre is a mean and needn't be a level. Weight in a distant band can pull a mark far out, and the centre too.", "The U lowers the filled states of the shell that it acts on and raises the empty ones, so these figures depend on its size.", "The shares of the highest filled and the lowest empty state are means over any states that are degenerate with them. Those within 0.3 eV can differ, since a flatter band nearby can outweigh that state.", "The rest of the states lies in shells that aren't named, such as most elements' outer s, or in no orbital, as between the atoms. Most metals' empty p shells aren't projected on, so their neighbours' counts and shares take in part of that weight.", "The remaining notes are on the crystal's structure and ground state.", "r²SCAN+U can choose the wrong magnetic order, or give one to a crystal that really has none."], "caution": "The crystal's structure or ground state is in some doubt; see the notes after the results.", "values": {"filled_shells": {"Fe 3d": {"electrons_per_atom": 5.7, "centre_eV": -5.75, "lower_mark_eV": -6.8, "upper_mark_eV": -1.8}, "Ru 4d": {"electrons_per_atom": 5.6, "centre_eV": -4.16, "lower_mark_eV": -6.1, "upper_mark_eV": -0.3}, "O 2p": {"electrons_per_atom": 5.1, "centre_eV": -2.83, "lower_mark_eV": -5.6, "upper_mark_eV": -0.8}}, "shares_within_0.3_eV_of_the_valence_band_top_percent": {"O 2p": 67, "Ru 4d": 22, "Fe 3d": 8, "the rest": 3}, "shares_within_0.3_eV_of_the_conduction_band_bottom_percent": {"Ru 4d": 66, "O 2p": 29, "the rest": 5}, "shares_of_the_highest_filled_state_percent": {"O 2p": 67, "Ru 4d": 25, "Fe 3d": 6, "the rest": 2}, "shares_of_the_lowest_empty_state_percent": {"Ru 4d": 70, "O 2p": 24, "the rest": 6}}, "structure": {"cell": {"a": 5.096, "b": 8.797, "c": 5.078, "beta": 109.84}, "sites": [["Li", "2a", 0, 0, 0], ["Li", "2a", 0, 0.3205, 0], ["Li", "2a", 0, 0.6563, 0], ["Li", "2b", 0, 0.1594, 0.5], ["Fe", "2b", 0, 0.8263, 0.5], ["Ru", "2b", 0, 0.4923, 0.5], ["O", "4c", 0.2267, 0.6558, 0.7347], ["O", "4c", 0.2406, 0.4863, 0.2707], ["O", "4c", 0.2468, 0.3377, 0.7319]], "relaxed_in": "r²SCAN+U (U = 2.5 eV on Fe)", "starting_structure": "a calculated one from the Open Quantum Materials Database"}, "ground_state": {"method": "r²SCAN+U", "program": "our DFT code", "energy_above_hull_meV_per_atom": 1, "magnetic_order": "antiferromagnetic"}, "notes_on_the_results": {"notes": ["The remaining notes are on the crystal's structure and ground state.", "The crystal has moments on Ru, which has no U, and in our tests on such compounds the gap in r²SCAN+U was typically a third of HSE06's.", "The ground state leaves out spin–orbit coupling, which is strong on Ru, and can change or remove the moments, and with them the order and any gap."]}, "run_times": {"this_property": ["Our DFT code, r²SCAN+U single point with density of states (24 atoms, 108 k-points, 1,014-point k-mesh for the density of states, spin-polarised): 2.6 min on 16 vCPUs (Intel Xeon)."]}}